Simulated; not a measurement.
{"formula": "ZnAl4S7", "space_group": "Pmn2_1", "property": "band gap under pressure", "method": {"name": "r²SCAN+rVV10, from cells of slightly less and more volume with the shape and atoms relaxed, at 0 K", "program": "dft", "known_error": "In our tests of r²SCAN on nine mostly stiff crystals without moments, the gap's dE/d ln V was on average 1.0 eV from the measured one and its dE/dP 7 meV per GPa, though a soft crystal's error per GPa can be many times that."}, "notes": ["The remaining notes are on the crystal's structure and ground state.", "The gap in r²SCAN+rVV10 is typically 20 to 30% too narrow, by our tests."], "values": {"gap_slope_with_pressure_meV_per_GPa": -93.5, "gap_slope_with_log_volume_eV": 2.7, "least_direct_gap_slope_with_log_volume_eV": 1.97, "hydrostatic_bulk_modulus_GPa": 28.9}, "structure": {"cell": {"a": 14.886, "b": 6.386, "c": 6.079}, "sites": [["Zn", "2a", 0, 0.2528, 0], ["Al", "4b", 0.1247, 0.3486, 0.4617], ["Al", "4b", 0.2431, 0.8255, 0.4611], ["S", "2a", 0, 0.166, 0.3577], ["S", "4b", 0.1219, 0.6708, 0.3404], ["S", "4b", 0.1299, 0.3292, 0.8344], ["S", "4b", 0.2473, 0.1646, 0.3388]], "relaxed_in": "r²SCAN+rVV10", "starting_structure": "a calculated one from the Materials Project"}, "ground_state": {"method": "r²SCAN+rVV10", "program": "dft", "energy_above_hull_meV_per_atom": 102, "band_gap_eV": 3.5, "magnetic_order": "none"}, "notes_on_the_results": {"notes": ["With 2% less and more volume (steps of 0.02 in ln V), and the shape and atoms relaxed, the pressure changes by +0.61 and −0.54 GPa, which is a bulk modulus of 28.9 GPa. Each 1% of volume changes a by 0.35%, b by 0.38% and c by 0.27%.", "The r²SCAN+rVV10 gap changes by −57 meV when squeezed and by +51 meV when stretched, so dE/d ln V is 2.70 eV and dE/dP is −93.5 meV per GPa.", "The least direct gap changes by −40 meV when squeezed and by +38 meV when stretched, so its dE/d ln V is 1.97 eV and its dE/dP is −68.1 meV per GPa."]}, "run_times": {"this_property": ["r²SCAN+rVV10 relaxation in a fixed cell, 6 runs (24 atoms, 72 k-points): from 15 s (1 step) to 53 s (6 steps) on 16 vCPUs (AMD EPYC), summing to 3.6 min.", "r²SCAN+rVV10 single point with band energies, 3 runs (24 atoms, 18 k-points): from 11 s (bands at 30 k-points) to 14 s (bands at 29 k-points) on 16 vCPUs (AMD EPYC), summing to 38 s.", "Together these used 68 vCPU-minutes."]}}